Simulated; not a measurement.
{"formula": "Cs3PdH5", "space_group": "P4/mbm", "property": "electric field gradients and quadrupole couplings", "method": {"name": "r²SCAN", "program": "dft", "known_error": "In our tests on 74 crystals, 83 quadrupole couplings of various elements lay typically 10% from the measured ones, and within 25% four times in five, though small ones can be far off."}, "notes": ["The gradients are for atoms at rest. Vzz is the tensor's principal value of largest size. A coupling is the size of eQVzz/h, for the isotope's tabulated quadrupole moment Q (Stone, IAEA, INDC(NDS)-0833, 2021). A site's number counts its element's sites in the structure's order.", "Our tests had no ²H.", "The remaining notes are on the crystal's structure and ground state.", "The gap in r²SCAN is typically 20 to 30% too narrow, by our tests."], "values": {"sites": {"Cs1": {"Vzz_1e21_V_per_m2": -2.33, "asymmetry": 0.0, "Vzz_axis": "along c (towards a neighbouring H)", "isotope": "133Cs", "quadrupole_coupling_size_MHz": 0.193, "highest_NQR_line_MHz": 0.041}, "Cs2": {"Vzz_1e21_V_per_m2": -4.34, "asymmetry": 0.32, "Vzz_axis": "at right angles to c", "isotope": "133Cs", "quadrupole_coupling_size_MHz": 0.36, "highest_NQR_line_MHz": 0.076}, "Pd": {"Vzz_1e21_V_per_m2": null}, "H1": {"Vzz_1e21_V_per_m2": -0.037, "asymmetry": 0.0, "isotope": "2H", "quadrupole_coupling_size_MHz": 0.0025, "highest_NQR_line_MHz": 0.0019}, "H2": {"Vzz_1e21_V_per_m2": 1.03, "asymmetry": 0.06, "isotope": "2H", "quadrupole_coupling_size_MHz": 0.071, "highest_NQR_line_MHz": 0.055}}}, "structure": {"cell": {"a": 8.14, "c": 6.316}, "sites": [["Cs", "2a", 0, 0, 0], ["Cs", "4h", 0.1838, 0.6838, 0.5], ["Pd", "2d", 0, 0.5, 0], ["H", "2b", 0, 0, 0.5], ["H", "8k", 0.3974, 0.8974, 0.1823]], "relaxed_in": "r²SCAN", "starting_structure": "a calculated one from the Materials Project"}, "ground_state": {"method": "r²SCAN", "program": "dft", "energy_above_hull_meV_per_atom": 0, "magnetic_order": "none"}, "notes_on_the_results": {"notes": ["In 10²¹ V/m², Vzz comes out as +19.7 (asymmetry 0.08) at Pd. That isn't given as a value, since it's what is left of large parts that cancel, on which our codes have disagreed."]}, "run_times": {"this_property": ["r²SCAN single point with electric field gradients (18 atoms, 96 k-points): 12 s on 4 vCPUs (AMD EPYC)."]}}